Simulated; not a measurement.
{"formula": "La3MgSn12", "space_group": "P4/mmm", "property": "Mössbauer parameters", "of": {"nucleus": "119Sn"}, "method": {"name": "r²SCAN", "program": "dft", "known_error": "In our tests its isomer shifts missed 27 measured ones by 0.12 mm/s on average, and its splittings were typically a quarter off, and too large for tin(II)."}, "notes": ["The parameters are for atoms at rest. Velocities are for the γ ray of 23.87 keV. The splitting has the sign of eQVzz, for the excited level's tabulated quadrupole moment Q of −132 mb (Stone, IAEA, INDC(NDS)-0833, 2021). A site's number counts its element's sites in the structure's order.", "The isomer shift is against CaSnO₃ or SnO₂, from the density at the nucleus by a straight line that is fitted to the measured shifts of 27 sites. How well it ranks similar crystals hasn't been tested.", "Spin–orbit coupling is left out, which can move the gradients at and beside Sn. In our tests it moved some heavy elements' by next to nothing, and Bi's in Bi₂Se₃ by over half.", "The remaining notes are on the crystal's structure and ground state.", "r²SCAN puts grey tin, the reference for Sn, about 0.1 eV per atom too far below white tin, the metal (against the real difference in Mehl et al., arXiv:2010.07168). So a metal's formation energy can be about 0.1 eV too high for each Sn atom, as our fit to measured intermetallics also finds, with a wide scatter. That changes its energy above the hull only where elemental Sn is a competing phase."], "caution": "Some of these results are doubtful; see the notes after them.", "values": {"sites": {"Sn1": {"isomer_shift_mm_per_s": 2.46, "quadrupole_splitting_mm_per_s": -1.44, "Vzz_1e21_V_per_m2": 17.3, "asymmetry": 0, "Vzz_axis": "along c"}, "Sn2": {"isomer_shift_mm_per_s": 2.73, "quadrupole_splitting_mm_per_s": 0.01}, "Sn3": {"isomer_shift_mm_per_s": 2.5, "quadrupole_splitting_mm_per_s": -1.61, "Vzz_1e21_V_per_m2": 19.4, "asymmetry": 0, "Vzz_axis": "along c"}, "Sn4": {"isomer_shift_mm_per_s": 2.46, "quadrupole_splitting_mm_per_s": -1.45, "Vzz_1e21_V_per_m2": 17.5, "asymmetry": 0.04, "Vzz_axis": "at right angles to c"}, "Sn5": {"isomer_shift_mm_per_s": 2.63, "quadrupole_splitting_mm_per_s": -1.04, "Vzz_1e21_V_per_m2": 12.4, "asymmetry": 0.25, "Vzz_axis": "at right angles to c"}}, "mean_isomer_shift_mm_per_s": 2.55}, "structure": {"cell": {"a": 4.782, "c": 18.963}, "sites": [["La", "1a", 0, 0, 0], ["La", "2g", 0, 0, 0.2507], ["Mg", "1b", 0, 0, 0.5], ["Sn", "1c", 0.5, 0.5, 0], ["Sn", "1d", 0.5, 0.5, 0.5], ["Sn", "2h", 0.5, 0.5, 0.2547], ["Sn", "4i", 0, 0.5, 0.1267], ["Sn", "4i", 0, 0.5, 0.3844]], "relaxed_in": "r²SCAN", "starting_structure": "a calculated one from the Alexandria database"}, "ground_state": {"method": "r²SCAN", "program": "dft", "energy_above_hull_meV_per_atom": 56, "magnetic_order": "none"}, "notes_on_the_results": {"notes": ["At Sn2, a coarser mesh of k-points changes the quadrupole splitting by 0.01 mm/s.", "So its gradient, in 10²¹ V/m², isn't given as a value: Vzz = −0.177 along c and η = 0.", "By Löwdin's projections, Sn1's valence shell holds 1.52 s and 2.50 p electrons, of which the p orbital along the axis of Vzz holds 0.72 electrons, and the two across it 0.89 each on average; Sn3's valence shell holds 1.53 s and 2.49 p electrons, of which the p orbital along the axis of Vzz holds 0.70 electrons, and the two across it 0.90 each on average; Sn4's valence shell holds 1.51 s and 2.49 p electrons, of which the p orbital along the axis of Vzz holds 0.71 electrons, and the two across it 0.89 each on average. These counts move charge from anions to cations, so they compare only between sites with like neighbours, and to about 0.03 electron. In our tests an imbalance of under 0.2 electron followed the gradient poorly. In a few test crystals an s electron was worth about +3.6 mm/s of shift, and a p electron −0.4."]}, "run_times": {"this_property": ["r²SCAN single point with electric field gradients, 2 runs (16 atoms): 11 s (484 k-points) and 26 s (256 k-points) on 16 vCPUs.", "r²SCAN single point (16 atoms, 484 k-points): 40 s on 16 vCPUs (Intel Xeon).", "Together these used 21 vCPU-minutes."]}}